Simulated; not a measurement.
{"formula": "Ho3CuSiS7", "space_group": "P6_3", "property": "surface energy and band edges", "of": {"face": "(0 0 0 1)", "terminations": ["3 Ho, with 3 S at 0.18 Å beneath it as cut", "Si, with S at 0.74 Å beneath it as cut"]}, "method": {"name": "r²SCAN on a slab", "program": "our DFT code"}, "notes": ["The cut breaks 14.4 Ho–S (2.80 to 3.14 Å) and 1.2 Si–S (2.10 Å) bonds per nm², besides 1.2 Cu–Cu (2.84 Å) contacts, for the two new faces together.", "The slab's two sides differ, so its energy and stress are their means, and any pair of numbers is in the order of the terminations.", "The slab is bare and stoichiometric. A learned potential (PET-OMat) chose its cut.", "The remaining notes are on the crystal's structure and ground state.", "Ho is calculated as trivalent, with its 4f electrons held in the core, so their moment and levels are left out. Its PAW file is pslibrary's, regenerated with an added f projector that was set by agreement with VASP.", "r²SCAN puts Cu's and Ag's filled d levels too high, so such a compound's gap is typically 0.6 to 1.1 eV too narrow, and can close."], "caution": "Some of these results are doubtful; see the notes after them.", "structure": {"cell": {"a": 9.817, "c": 5.685}, "sites": [["Ho", "6c", 0.1303, 0.3576, 0], ["Cu", "2a", 0, 0, 0.4515], ["Si", "2b", "1/3", "2/3", 0.5892], ["S", "2b", "1/3", "2/3", 0.2197], ["S", "6c", 0.0958, 0.2579, 0.4687], ["S", "6c", 0.1058, 0.5824, 0.7388]], "relaxed_in": "r²SCAN", "starting_structure": "a calculated one from the Materials Project", "slab": {"atoms": 72, "thickness_A": 17.1, "surface_cell": {"a": 9.82, "b": 9.82, "gamma": 120.0}}}, "values": {"mean_surface_energy_J_per_m2": null, "ionisation_energy_eV": null, "electron_affinity_eV": null}, "ground_state": {"method": "r²SCAN", "program": "our DFT code", "energy_above_hull_meV_per_atom": 0, "magnetic_order_without_4f_moments": "none"}, "notes_on_the_results": {"notes": ["As cut, the slab has an electric field inside, from a polar cut or from charge that passes between its sides, and it wasn't relaxed. Another termination of this face needn't have one. Such a field tilts a slab's levels, and makes its energy depend on its thickness. So its figures are unreliable, and none is given as a value."], "on_the_method": {"known_error": "None applies, since it gives no value."}}, "run_times": {"this_property": ["The learned potential PET-OMat, first guess at the structure, which DFT may not use (24 atoms): 12 s on 4 vCPUs (Intel Xeon).", "The learned potential PET-OMat, screening and relaxations of candidate slabs, 5 runs (at most 128 atoms): from 64 s (1 face) to 12 min (13 faces) on 16 vCPUs, summing to 20 min.", "Our DFT code, r²SCAN relaxation in a fixed cell, 6 runs (cell with vacuum): from 32 s (48 atoms, 6 k-points, 5 steps) to 99 s (120 atoms, 3 k-points, 6 steps) on 16 vCPUs (AMD EPYC), summing to 5.9 min.", "Our DFT code, r²SCAN single point, 23 runs: from 15 s (48 atoms, 6 k-points, cell with vacuum) to 15 min (120 atoms, 30 k-points, cell with vacuum) on 16 vCPUs (AMD EPYC), summing to 67 min.", "Our DFT code, r²SCAN single point, 5 runs (24 atoms): from 20 s (45 k-points) to 34 s (36 k-points) on 4 vCPUs (AMD EPYC), summing to 2.3 min.", "Our DFT code, r²SCAN single point with band energies, 3 runs (bands at 18 k-points, cell with vacuum): from 99 s (72 atoms, 12 k-points) to 5.1 min (120 atoms, 8 k-points) on 16 vCPUs, summing to 11 min.", "Our DFT code, r²SCAN single point with band energies (24 atoms, 36 k-points, bands at 1 k-point): 21 s on 4 vCPUs (AMD EPYC).", "Our DFT code, HSE06 single point with band energies (24 atoms, 36 k-points, bands at 2 k-points): 3.6 min on 16 vCPUs (AMD EPYC).", "Our DFT code, HSE06 single point, 3 runs (cell with vacuum): from 28 min (48 atoms, 6 k-points) to 36 min (72 atoms, 3 k-points) on 16 vCPUs (AMD EPYC), summing to 95 min.", "Together these used 54 vCPU-hours.", "These runs were for 9 cuts of its faces together."]}}